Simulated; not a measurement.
{"formula": "RhPtSb", "space_group": "F-43m", "property": "optical response and colour of a metal", "method": {"name": "r²SCAN", "program": "dft", "known_error": "In our tests on 21 metals, its reflectance near 633 nm missed the measured one by 4 percentage points in the median, but by 19 to 28 in copper, TiN and AuAl₂, and in an earlier test by 38 in VN."}, "notes": ["The spectrum is that of independent particles, without local fields or spin–orbit coupling. The free electrons' damping isn't calculated, but taken as 0.1 eV. The transitions between bands are smeared by 0.1 eV, and their lifetimes, which would smooth peaks and dips, are left out.", "A reflectance is a flat surface's at normal incidence, and the colour is that of its mirror reflection in daylight. They and ε are means over polarisations. The film is free-standing and has that mean ε, and the sunlight is AM1.5G. The sphere is far smaller than the wavelength, and a value for a range is a mean over photon energy. The dip is the lowest clear local minimum from 390 to 750 nm, and its place is only rough.", "The lowest plasmon is taken as the first energy at which ε₁ rises through zero with an ε₂ under 2, or under 5 if that zero is sharp. The strongest peak of energy loss can lie far higher. Over 8 eV ε₁ often grazes zero, so the plasmon can be many eV wide, and another zero could have counted. Its energy hasn't been tested against measurement."], "values": {"unscreened_plasma_energy_of_free_electrons_eV": 5.22, "lowest_plasmon_eV": 17.88, "interband_onset_eV": null, "reflectance_percent": {"450 nm": 38, "550 nm": 42, "633 nm": 56, "650 nm": 58}, "permittivity_at_633_nm": {"ε1": -5.0, "ε2": 12}, "dip_in_reflectance": {"wavelength_nm": 460, "reflectance_percent": 37}, "interband_ε2": {"0.5 eV": 30, "0.75 eV": 32, "1 eV": 26, "1.25 eV": 24, "1.5 eV": 24, "2 eV": 11, "3 eV": 14, "5 eV": 6.6}, "plasmonic_quality_−ε1/ε2_at_633_nm": 0.43, "colour_CIELAB": {"L*": 72, "a*": 7, "b*": 7, "C*": 10}, "sunlight_absorbed_by_an_opaque_piece_percent": 43, "daylight_through_a_10_nm_film_percent": 39, "absorption_of_a_small_sphere_in_water_um2_per_um3": {"400 to 700 nm": 19, "700 to 1350 nm": 5.8}, "mean_interband_ε2_from_800_to_2500_nm": 28}, "structure": {"cell": {"a": 6.071}, "sites": [["Rh", "4a", 0, 0, 0], ["Pt", "4b", 0.5, 0.5, 0.5], ["Sb", "4c", 0.25, 0.25, 0.25]], "relaxed_in": "r²SCAN", "starting_structure": "a calculated one from the Open Quantum Materials Database"}, "ground_state": {"method": "r²SCAN", "program": "dft", "energy_above_hull_meV_per_atom": 68, "magnetic_order": "none"}, "notes_on_the_results": {"notes": ["The mean ε₁ first rises through zero at 2.23 eV, but with an ε₂ of 10 that is too damped to count as a plasmon. The lowest zero that is sharp, or has little loss, is the plasmon at 17.88 eV.", "Up to 8 eV, the mean ε₂ of the transitions between bands has local peaks of 35 at 0.6 eV and 15 at 3.0 eV. It is already over 1 at 0.3 eV, the lowest energy that is looked at, so no onset is given. A clear window, in which it stays under 1 just above the plasmon, is looked for only where the plasmon lies under 5 eV.", "Between 0.5 and 5 eV, a small sphere of it in water absorbs with its most prominent peak at 2.14 eV, where its cross-section for each volume is 21 μm² per μm³ and ε is −1.4 + 10i. By 5 eV that cross-section has risen further, to 73. The sphere's plasmon needs ε₁ near −3.5 and a small ε₂."]}, "run_times": {"this_property": ["r²SCAN single point with independent-particle optics (3 atoms, 1,024 k-points, 55 bands, k·p interpolation between the k-points): 27 s on 4 vCPUs (Intel Xeon)."]}}